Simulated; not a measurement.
{"guest": "W", "face": "C49-TiSi₂(021)", "about": "W in place of Si, from the face inwards. That bears on whether it gathers at the face of a growing film of TiSi2, or is buried in it. The face was cut from the crystal with a = 3.54, b = 13.59, c = 3.57 Å, with Si outermost. By rev-vdW-DF2's static energies this ending would take up more Si even at the film's Si-poor limit, so the real face would probably be partly covered.", "method": "Plane-wave PAW DFT in VASP 6.6.1, with its usual datasets at 450 eV. rev-vdW-DF2 made the structures, from the proposals of the learned potential PET-MAD. RPBE, BEEF-vdW and r²SCAN+rVV10 are single points on those, with all lengths scaled to each one's own lattice. The face is an ideal one, in a small cell with no other defect, and energies are electronic unless they say otherwise. The slab is Ti24Si48, 11.8 Å thick with its lowest 24 atoms held, in a cell of 0.81 nm² by 25.3 Å. Its k-mesh is 2×2 shifted for structures and 4×4 shifted for energies, which are extrapolated from a Gaussian smearing of 0.2 eV, and have a dipole correction. The slab's runs have no spin, and each state was tested for a magnet from one start in rev-vdW-DF2. Against rev-vdW-DF2's, lengths are +0.8% in RPBE, -0.1% in BEEF-vdW, -0.4% in r²SCAN+rVV10. The guest is counted from solid W, and the atom that it replaces from solid Si, which needn't be in equilibrium with this compound.", "search": "One Si atom was replaced in each of 4 of its planes, which belong to 2 unlike sublattices. Energies are compared within each. At each site, PET-MAD relaxed 32 starts up to 1.5 Å off the site, and DFT the lowest one or two that stayed within 2.4 Å of it and left the other atoms on theirs. Any structure in which whole planes of the film had slid was set aside, even if lower, since these values are for the unfaulted film. The guest may be lower between the atoms, on top of the face, or where a neighbour has filled the site, none of which is sought here, and nor is any barrier.", "known_errors": ["Our check against measurements, mostly quoted ones, had only lone atoms in pure metals, with no halogen and only two on a lattice site. It added the interstitials' zero-point energies. For the deepest H's energy against the enthalpy of solution in the bulk, in 14 cases (H), rev-vdW-DF2 was off by a mean 0.11 eV (24% of their mean size), and by 21% in the changes between them, which met our mark. The first figure is 42% in RPBE, 52% in BEEF-vdW and 23% in r²SCAN+rVV10. For the face's state against the deepest, beside the enthalpy of segregation, in 15 cases (C, S, Si and H), rev-vdW-DF2 was off by a mean 0.29 eV (23% of their mean size), and by 56% in the changes between them, which missed our mark. The first figure is 25% in RPBE, 25% in BEEF-vdW and 30% in r²SCAN+rVV10. Those on a lattice site were off by 0.70 eV (50%) and 0.75 eV (79%), against measurements that we had marked beforehand as weak.", "In random samples, the differences between a case's states and tops moved by a mean 0.01 eV (1% of their mean size) and at most 0.10 eV, in 174 cases, with two more k-points each way in rev-vdW-DF2. Lone atoms' formation energies then moved by a mean 0.01 eV (1% of their mean size) and at most 0.14 eV, in 171 cases. The Bader charges' grid wasn't tested.", "Our DFT code, a second code with its own datasets, differed on the energies between states and tops by a mean 0.02 eV (1% of their mean size) and at most 0.14 eV, in 122 cases, and in r²SCAN+rVV10 by a mean 0.02 eV (1% of their mean size) and at most 0.15 eV, in 122 cases. It didn't repeat the formation energies.", "On lattice sites, a larger slab moved those differences in rev-vdW-DF2 by a mean 0.11 eV (13% of their mean size) and at most 0.53 eV, in 18 cases, and the formation energies by a mean 0.09 eV (5% of their mean size) and at most 0.59 eV, in 20 cases.", "Between the atoms, a larger slab moved those differences in rev-vdW-DF2 by a mean 0.08 eV (4% of their mean size) and at most 0.37 eV, in 9 cases, and the formation energies by a mean 0.05 eV (4% of their mean size) and at most 0.20 eV, in 9 cases.", "With three times the starts, on the same potential, 1 of 119 states and 1 of 15 tops were new or over 0.05 eV lower."], "sites": [{"site_under_the_outermost_atoms_Å": 0.0, "sublattice": "A", "the_guest_lies": "in the site", "formation_energy_eV": {"rev-vdW-DF2": 2.69, "RPBE": 2.58, "BEEF-vdW": 2.6, "r²SCAN+rVV10": 2.82, "range": "0.24 eV, 9% of their mean size", "signs": "agree"}, "energy_over_that_at_5.4_Å_eV": {"rev-vdW-DF2": 0.75, "RPBE": 0.74, "BEEF-vdW": 0.69, "r²SCAN+rVV10": 0.88, "range": "0.19 eV, 25% of their mean size", "signs": "agree"}, "in_rev-vdW-DF2": {"move_off_the_site_Å": 0.21, "height_over_the_clean_face's_outermost_atoms_Å": 0.08, "nearest_neighbours_Å": {"Si": [2.45], "Ti": [2.64, 2.64, 2.72, 2.72]}, "bader_charge_e": -0.5, "largest_move_of_a_film_atom_Å": 0.18, "it_and_its_neighbours_Å": "W 0.00 0.00 0.08; Si -0.32 0.22 -2.33; Ti 2.11 0.62 -1.37; Ti 0.16 -2.20 -1.37; Ti -0.54 2.42 -1.04; Ti -2.45 -0.35 -1.04"}}, {"site_under_the_outermost_atoms_Å": 0.3, "sublattice": "B", "the_guest_lies": "in the site", "formation_energy_eV": {"rev-vdW-DF2": 2.66, "RPBE": 2.48, "BEEF-vdW": 2.56, "r²SCAN+rVV10": 2.72, "range": "0.24 eV, 9% of their mean size", "signs": "agree"}, "energy_over_that_at_5.1_Å_eV": {"rev-vdW-DF2": 0.07, "RPBE": 0.0, "BEEF-vdW": 0.0, "r²SCAN+rVV10": -0.01, "range": "0.08 eV, of values near zero", "signs": "too near zero to tell"}, "in_rev-vdW-DF2": {"move_off_the_site_Å": 0.66, "height_over_the_clean_face's_outermost_atoms_Å": -0.38, "nearest_neighbours_Å": {"Ti": [2.55, 2.55, 3.21], "Si": [2.58, 2.61, 2.61, 2.67]}, "bader_charge_e": -0.17, "largest_move_of_a_film_atom_Å": 0.32, "it_and_its_neighbours_Å": "W 0.00 0.00 -0.38; Ti 0.04 2.36 -1.34; Ti -2.19 -0.87 -1.34; Si -2.08 1.44 0.14; Si 0.11 -2.17 -1.82; Si 2.07 0.66 -1.82; Si -0.58 0.40 -2.95; Ti 2.57 -1.78 -1.10"}}, {"site_under_the_outermost_atoms_Å": 5.1, "sublattice": "B", "the_guest_lies": "in the site", "formation_energy_eV": {"rev-vdW-DF2": 2.58, "RPBE": 2.48, "BEEF-vdW": 2.56, "r²SCAN+rVV10": 2.74, "range": "0.26 eV, 10% of their mean size", "signs": "agree"}, "in_rev-vdW-DF2": {"move_off_the_site_Å": 0.09, "height_over_the_clean_face's_outermost_atoms_Å": -5.0, "nearest_neighbours_Å": {"Si": [2.56, 2.56, 2.6, 2.6, 2.85, 3.0, 3.07, 3.07], "Ti": [2.68, 2.68, 2.71, 2.79]}, "bader_charge_e": -0.17, "largest_move_of_a_film_atom_Å": 0.29, "it_and_its_neighbours_Å": "W 0.00 0.00 -5.00; Si -1.77 -0.97 -3.43; Si 0.28 2.00 -3.43; Si -0.33 -1.94 -6.69; Si 1.70 1.00 -6.68; Ti 0.33 -2.53 -4.19; Ti 2.48 0.58 -4.19; Ti -2.16 1.50 -4.37; Ti -0.73 0.50 -7.65; Si 1.07 -0.74 -2.46; Si 2.44 -1.68 -5.48; Si -2.79 -0.16 -6.26; Si -0.84 2.67 -6.26"}}, {"site_under_the_outermost_atoms_Å": 5.4, "sublattice": "A", "the_guest_lies": "in the site", "formation_energy_eV": {"rev-vdW-DF2": 1.93, "RPBE": 1.84, "BEEF-vdW": 1.91, "r²SCAN+rVV10": 1.94, "range": "0.10 eV, 5% of their mean size", "signs": "agree"}, "in_rev-vdW-DF2": {"move_off_the_site_Å": 0.6, "height_over_the_clean_face's_outermost_atoms_Å": -5.68, "nearest_neighbours_Å": {"Si": [2.6, 2.6, 2.7, 2.7, 2.72, 2.77], "Ti": [2.63, 2.63, 2.64, 2.64, 3.21, 3.21]}, "bader_charge_e": -0.25, "largest_move_of_a_film_atom_Å": 0.31, "it_and_its_neighbours_Å": "W 0.00 0.00 -5.68; Si 0.77 -0.53 -3.26; Si 2.07 -1.43 -6.31; Ti 1.74 1.03 -7.35; Ti -0.35 -1.99 -7.35; Ti 0.29 2.05 -4.04; Ti -1.81 -1.00 -4.04; Si -0.44 2.49 -6.64; Si -2.48 -0.46 -6.64; Si -2.17 1.50 -5.03; Si -0.79 0.55 -8.28; Ti 0.94 -2.81 -4.46; Ti 2.96 0.11 -4.46"}}], "doubts": ["Some of these results are doubtful; see the notes after them."], "notes_on_the_results": {"doubts": ["The state at 0.0 Å isn't the lowest that was found. A structure with the guest over 2.4 Å from the site lies 0.43 eV lower, in rev-vdW-DF2 on the structures' mesh, and such structures weren't sought for themselves."]}, "run_times": ["rev-vdW-DF2 single points on a crystal at several volumes in VASP, 3 runs (1 to 6 atoms): 395 to 1,139 s each on 16 vCPUs (AMD EPYC).", "RPBE single points on a crystal at several volumes in VASP, 3 runs (1 to 6 atoms): 21 to 303 s each on 16 vCPUs (AMD EPYC, Intel Xeon).", "BEEF-vdW single points on a crystal at several volumes in VASP, 3 runs (1 to 6 atoms): 228 to 1,017 s each on 16 vCPUs (AMD EPYC, Intel Xeon).", "r²SCAN+rVV10 single points on a crystal at several volumes in VASP, 3 runs (1 to 6 atoms): 94 to 1,072 s each on 16 vCPUs (AMD EPYC).", "a search with the learned potential PET-MAD, 5 runs (72 atoms): 45 to 117 s each on 16 vCPUs (AMD EPYC, Intel Xeon).", "rev-vdW-DF2 relaxation of a slab in VASP, with the learned potential PET-MAD choosing the steps, 8 runs (72 atoms): 470 to 945 s each on 16 vCPUs (AMD EPYC, Intel Xeon).", "rev-vdW-DF2 single point on a slab in VASP, with Bader's charges by critic2, 5 runs (72 atoms): 879 to 1,246 s each on 16 vCPUs (AMD EPYC, Intel Xeon).", "RPBE, BEEF-vdW and r²SCAN+rVV10 single points on a slab in VASP, 5 runs (72 atoms): 3,469 to 5,486 s each on 16 vCPUs (AMD EPYC, Intel Xeon).", "rev-vdW-DF2 test for spin in VASP, 5 runs (72 atoms): 656 to 1,553 s each on 16 vCPUs (AMD EPYC, Intel Xeon)."]}